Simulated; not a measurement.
{"formula": "IrSn4", "space_group": "I4_1/acd", "property": "plasma frequency and Fermi velocity", "method": {"name": "r²SCAN", "program": "The DFT code and BoltzTraP2 26.3.1", "known_error": "In our tests on 28 metals, its plasma frequencies missed the measured ones by 13% in the median and were mostly too high, most of all in the magnets Fe and FeSn, at 1.7 and 2.6 times the measured."}, "notes": ["BoltzTraP2 interpolated the bands from 6664 irreducible k-points. The sums over the Fermi surface are at 300 K, without spin–orbit coupling. The plasma frequency is Drude's, unscreened. All electrons are taken to have one mean free path λ, which isn't calculated. Correlations that make electrons heavier are left out.", "The remaining notes are on the crystal's structure and ground state.", "A real form can lie above another if it is made at high pressure or temperature. DFT can also misrank two forms, as r²SCAN puts rutile above anatase, and hcp Co above bcc.", "r²SCAN puts grey tin, the reference for Sn, about 0.1 eV per atom too far below white tin, the metal (against the real difference in Mehl et al., arXiv:2010.07168). So a metal's formation energy can be about 0.1 eV too high for each Sn atom, as our fit to measured intermetallics also finds, with a wide scatter. That changes its energy above the hull only where elemental Sn is a competing phase."], "caution": "The crystal's structure or ground state is in some doubt; see the notes after the results.", "values": {"plasma_frequency_eV": 3.92, "rms_fermi_velocity_1e5_m_per_s": 6.51, "resistivity_times_mean_free_path_1e-16_ohm_m2": 22.8, "lowest_plasma_frequency_eV": 3.54, "highest_plasma_frequency_eV": 4.09, "resistivity_times_mean_free_path_along_best_axis_1e-16_ohm_m2": 20.9, "resistivity_times_mean_free_path_along_worst_axis_1e-16_ohm_m2": 28.2}, "structure": {"origin_choice": 2, "cell": {"a": 6.331, "c": 23.149}, "sites": [["Ir", "8b", 0, 0.25, 0.125], ["Sn", "32g", 0.1767, 0.0743, 0.4386]], "relaxed_in": "r²SCAN", "starting_structure": "a measured one from the Crystallography Open Database"}, "ground_state": {"method": "r²SCAN", "program": "dft", "energy_above_hull_meV_per_atom": 29, "magnetic_order": "none"}, "notes_on_the_results": {"notes": ["The plasma frequency is 4.09 eV in the ab plane and 3.54 along c, with a root mean square of 3.92. On their own k-mesh, these sums have 0.32 states per eV and atom at the Fermi level.", "The resistivity times λ is 20.9 × 10⁻¹⁶ Ω m² in the ab plane and 28.2 along c, with a harmonic mean of 22.8.", "The remaining notes are on the crystal's structure and ground state.", "Another structure of this formula, one built by analogy with a form of RhSn₄, in space group P3_121, lies 16 meV per atom below the crystal."]}, "run_times": {"this_property": ["r²SCAN single point with band energies, 21 runs (20 atoms, 100 k-points): from 11 s (bands at 30 k-points) to 3.0 min (bands at 799 k-points) on 16 vCPUs (AMD EPYC), summing to 32 min.", "BoltzTraP2, band interpolation and Boltzmann transport, 6 runs (20 atoms): from 3 s (5 bands, 30 irreducible k-points) to 51 s (9 bands, 2,397 irreducible k-points) on 4 vCPUs (AMD EPYC), summing to 81 s.", "BoltzTraP2, band interpolation and Boltzmann transport (20 atoms, 9 bands, 6,664 irreducible k-points): 3.9 min on 32 vCPUs (AMD EPYC).", "Together these used 11 vCPU-hours."]}}